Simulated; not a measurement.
{"formula": "Al2CrS4", "space_group": "I-4", "property": "magnetocrystalline anisotropy and orbital moments", "method": {"name": "r²SCAN with spin–orbit coupling, in the projected form, by second variation", "program": "dft", "known_error": "Our tests hardly cover such a crystal, and so don't give its error. r²SCAN has no unique form for spins that can tilt. On 60 random magnets with small cells, in the DFT code but with older PAW data and coarser k-meshes, the spin–orbit part in its multicollinear form, which we trust less, differed from the projected form's by a median of 21%, and had the other sign for 6. In the projected form, second variation came within 10% of self-consistent runs for 56 of the 58 of those that had both."}, "notes": ["These values belong to the calculated collinear order, which may well not be the real one, and another order would have others.", "In the calculated order, spins are opposed in half of the Cr–Cr pairs at 5.70 Å and in half at 6.20 Å. The real crystal's pattern can be another.", "None of the insulators with first-row d³ or high-spin d⁵ ions that we set against measurement had a measured anisotropy over 0.3 meV per magnetic atom. Where the calculated one was larger, PBE and r²SCAN have differed by as much as a factor of two or three.", "The anisotropy is for 0 K, and includes the dipolar energy. We haven't tested the orbital moments against measurements.", "The remaining notes are on the crystal's structure and ground state.", "r²SCAN can choose the wrong magnetic order, or give one to a crystal that really has none."], "caution": "Some of these results are doubtful; see the notes after them.", "values": {"anisotropy_constant_MJ_per_m3": 0.43, "anisotropy_energy_meV_per_magnetic_atom": 0.41, "easy_axis": "[0 0.05 1]", "hard_axis": "[−0.01 1 −0.02]", "direction_is_clear_of_the_known_error": null, "orbital_moments_μB": {"spins along [0 0.05 1]": {"Cr": -0.035}, "spins along a": {"Cr": -0.01}}}, "structure": {"cell": {"a": 5.701, "c": 9.43}, "sites": [["Al", "2a", 0, 0, 0], ["Al", "2c", 0, 0.5, 0.25], ["Cr", "2b", 0, 0, 0.5], ["S", "8g", 0.2265, 0.2494, 0.1253]], "relaxed_in": "r²SCAN", "starting_structure": "a calculated one from the Alexandria database"}, "ground_state": {"method": "r²SCAN", "program": "dft", "energy_above_hull_meV_per_atom": 64, "magnetic_order": "antiferromagnetic"}, "notes_on_the_results": {"notes": ["These values may be far off, even in sign, since it is an insulator whose Cr has 4 of one spin's d orbitals, and none of the other's, over 80% full.", "Spin–orbit coupling is added to the collinear state by second variation. In r²SCAN the spin moments within atomic spheres are Cr ±3.36 μB. Without spin–orbit coupling, and on a rough k-mesh, the gap is about 1.0 eV.", "The easiest direction comes out as [0 0.05 1]. Spins along a cost 0.41 meV per magnetic atom more, and along [−0.01 1 −0.02], the hardest, 0.43. The barrier between the first two is K = 0.43 MJ/m³. The order has less symmetry than the crystal, and this is for the domain whose spins are reversed by the shortest step along b and kept by that along a.", "In meV per magnetic atom, the energy along a less that along [0 0.05 1] is made of +0.42 from spin–orbit coupling in second variation and −0.01 from the dipolar fields between the atoms (without a sample's shape). Half the change in each element's spin–orbit energy is Al +0.00, Cr +0.42, S +0.00. That splits what two elements cause together equally between them, and would add up to the first part if second order were exact.", "Orbital moments are means over a site's atoms, projected on orthogonalised (Löwdin) atomic orbitals, in second variation, and positive where parallel to the atom's spin.", "The dipolar part is summed over the spin density of the run without spin–orbit coupling. It leaves out each atom's field on itself, taking an atom to be all the points that lie nearest to it. With touching spheres as the atoms, it would be +0.00 meV per magnetic atom, in place of −0.01.", "In its projected form, r²SCAN sees the spin density only along the direction that is being tested, so a tilt of the spins away from that direction has no exchange field.", "The finest k-mesh has 480 points, with a smearing of 0.05 eV. The directions are compared by their free energies at that smearing. The PAW data and the cutoff, of 528 eV, are the defaults of the DFT code.", "The remaining notes are on the crystal's structure and ground state.", "Another structure of this formula, one from the Materials Project in space group Imma, lies 31 meV per atom below the crystal.", "Without a U, the gap in r²SCAN of a compound with moments on an open d shell can be several times too narrow."]}, "run_times": {"this_property": ["r²SCAN single point (14 atoms, 60 k-points, spin-polarised): 56 s on 4 vCPUs (Intel Xeon).", "NumPy and SciPy, dipolar sum over the spin density: 16 s on 4 vCPUs (Intel Xeon).", "r²SCAN single point with force-theorem magnetic anisotropy, continued from the converged state (14 atoms, 60 k-points, 480-point k-mesh for the non-self-consistent bands, spin-polarised): 6.5 min on 4 vCPUs (Intel Xeon).", "Together these used 31 vCPU-minutes."]}}